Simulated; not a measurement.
{"material": "amorphous SiO₂/largely crystalline HfO₂ with an oxide layer of 75% V and 25% Sr", "family": "dipole layers between amorphous silica and largely crystalline hafnia", "design": {"dopant": "V", "codopant": "Sr", "share": 25}, "added_cations_1e14_per_cm2": {"Sr": 1.81, "V": 5.44}, "method": "Learned potentials made this structure. NEP89 quenched the two films, and PET-MAD relaxed them, and then, with every mass set to 25 u, melted the middle of the stack at 5000 K, held it at 3200 K for 4.5 ps, cooled it to 1400 K in 9 ps and then to 100 K, and relaxed it. r²SCAN at 500 eV (PAW, Γ point, dipole correction) then relaxed it for up to 12 steps, towards 0.12 eV/Å. Atoms tagged 0 stayed where the potentials put them, and those tagged 2 moved as one body. The undoped stacks' and crystalline oxides' values were calculated beforehand in the DFT code, with the same PAW files. A threshold shift is the vacuum step of a blank, which is the same stack with a layer of HfO₂, less this stack's.", "check_against_measurements": "This method missed its check: for six elements, differences between mean shifts were 0.32 V off, where 0.25 was allowed and predicting no change gives 0.44. That supports a large change's direction, and not its size. The other quantities are unchecked. Measured with Sr alone, in other stacks: the most negative of five caps of unknown dose (Kirsch et al., Applied Physics Letters, 2008), whose shifts were 0.25 to 0.6 V in size (Sivasubramani et al., VLSI Symposium 2007). No measured shift was compared for V.", "limits": "There is no silicon channel, gate metal or fixed charge, and the layer was put at the interface by hand. The potentials have no explicit long-range electrostatics. PET-MAD's energies favour large dipoles more than r²SCAN's do, so it probably exaggerates differences between layers. The slab's free faces can set its gap. The melt's height is fixed by an assumed volume for each oxide, which the added thickness mostly repeats.", "note": "This is one small glass. Its step scatters from glass to glass by 0.6 to 1.2 V, depending on the layer, so only the mean of many is a prediction. A state's shares are as the DFT code divides it among the atoms, and another division would give other shares.", "zero_of_the_shifts": "The blank only adds HfO₂ to HfO₂, which should shift nothing, yet its vacuum step lies 0.26 ± 0.05 V from that of the stack with no layer, for an unknown cause. So the zero of these shifts is unsure by about that much, and those from the blank were mostly more negative than the measured ones.", "threshold_shift_of_all_cells_V": {"mean": -0.378, "standard_error": 0.071, "cells": 126, "mean_from_the_stack_with_no_layer": -0.111}, "r2SCAN": {"vacuum_step_hafnia_less_silica_eV": 0.182, "slab_gap_eV": 2.0, "highest_filled_state_shares": {"O": 0.94, "Si": 0.0, "Hf": 0.05, "Sr": 0.0, "V": 0.01}, "lowest_empty_state_shares": {"O": 0.24, "Si": 0.0, "Hf": 0.03, "Sr": 0.0, "V": 0.73}, "threshold_shift_V": -1.859, "largest_force_left_eV_per_angstrom": 0.106, "dopants": {"Sr": {"effective_coordination_number": 4.25, "oxygen_bond_angstrom": 2.453, "share_of_its_oxygens_on_Si": 0.11, "share_of_its_oxygens_on_Hf": 0.33}, "V": {"effective_coordination_number": 3.71, "oxygen_bond_angstrom": 1.722, "share_of_its_oxygens_on_Si": 0.09, "share_of_its_oxygens_on_Hf": 0.65}}, "Si_O_Si_bridges": 46, "oxygens_on_one_Si": 4, "O_O_bonds": 0}, "structure_from_the_learned_potentials": {"cell_angstrom": [10.5, 10.5, 30.0], "elements": "O O O O Si O O Si Si Si O O Si O O O O Si Si O O O O O Si Si O Si O O O O O Si Si Si O Si Si Si Si O O O O O O Si O O O O O O O O O O Si Si Si O O Si O O Si O O O Si O O O Hf O O Hf O O O Hf O O Hf O Hf Hf O O O O Hf Hf Hf O O O Hf Hf O O O O O O O Hf Hf Hf Hf O O Hf Hf O O O O Hf O O Hf Hf O Hf O Hf O O O Hf O O O O O O Hf O O O O O O Sr O V O V V O O O V O O O O O V O O O V O O O Sr", "tags": "0100101111100111011011101001101010000000011100100110101000010000011011102121121212222122211211122112222222111111122211111211211212121212222212111111111111111111111111111", "positions_angstrom": [[6.782, 2.084, 7.6], [8.919, 8.157, 10.933], [2.41, 1.189, 8.397], [6.141, 0.869, 5.36], [0.781, 6.196, 12.325], [6.708, 7.78, 6.628], [5.657, 9.002, 14.195], [10.364, 2.044, 11.06], [10.197, 4.984, 9.853], [6.478, 6.37, 11.917], [3.847, 4.506, 12.547], [4.824, 8.987, 5.481], [7.979, 6.825, 7.047], [5.343, 2.352, 12.054], [4.202, 5.94, 10.38], [0.676, 5.938, 10.724], [10.348, 5.186, 8.282], [2.334, 0.522, 9.869], [8.252, 7.104, 9.909], [9.706, 1.882, 8.002], [1.259, 1.249, 10.843], [7.541, 7.06, 12.976], [8.72, 5.568, 10.202], [5.014, 4.557, 7.797], [4.8, 2.028, 10.542], [10.426, 5.354, 6.666], [1.465, 5.712, 6.215], [10.197, 3.535, 13.757], [2.072, 9.449, 9.498], [2.702, 5.34, 8.492], [10.399, 3.456, 10.276], [10.083, 3.88, 6.11], [9.956, 2.388, 12.59], [9.359, 0.531, 8.837], [7.016, 2.098, 5.987], [4.957, 0.007, 6.088], [5.346, 5.989, 5.538], [6.513, 0.741, 8.457], [1.21, 9.049, 8.12], [5.143, 7.518, 6.148], [9.977, 2.309, 6.456], [6.697, 6.969, 10.429], [10.294, 7.338, 12.939], [6.711, 4.461, 16.734], [9.336, 6.486, 6.171], [7.905, 10.429, 8.476], [3.72, 0.835, 10.622], [2.366, 6.455, 7.365], [0.948, 1.643, 6.121], [9.855, 2.078, 17.151], [6.089, 1.29, 9.899], [7.331, 5.355, 7.236], [0.446, 4.814, 13.086], [8.602, 1.874, 5.647], [4.246, 3.402, 9.859], [1.222, 7.476, 7.911], [6.362, 3.542, 5.587], [3.753, 7.246, 7.011], [2.174, 0.802, 6.801], [3.747, 6.012, 11.962], [5.979, 4.816, 6.517], [10.334, 9.829, 8.396], [5.356, 10.391, 7.686], [4.13, 4.898, 9.113], [1.809, 9.721, 6.773], [5.041, 6.856, 12.586], [5.293, 3.803, 12.779], [3.577, 0.885, 5.981], [9.295, 1.02, 10.384], [6.437, 4.755, 12.07], [8.891, 8.137, 12.585], [8.545, 7.534, 8.366], [7.746, 5.614, 22.813], [0.325, 5.271, 19.988], [2.495, 6.733, 23.11], [4.415, 2.772, 19.62], [2.525, 1.828, 16.388], [9.497, 1.481, 23.111], [4.112, 10.127, 20.275], [7.744, 8.14, 22.621], [4.785, 7.513, 18.303], [4.245, 4.149, 24.21], [4.236, 2.892, 22.627], [5.995, 8.105, 24.573], [2.494, 1.484, 23.111], [9.606, 5.41, 16.904], [5.997, 6.731, 23.105], [4.244, 9.398, 24.208], [2.498, 5.299, 24.64], [6.383, 9.426, 19.545], [0.477, 0.28, 15.466], [0.742, 8.139, 22.624], [7.754, 8.299, 20.579], [9.175, 0.552, 18.833], [4.294, 4.449, 20.746], [5.998, 5.297, 24.634], [0.743, 2.89, 22.629], [7.265, 7.75, 15.826], [5.386, 0.874, 19.234], [5.996, 1.482, 23.11], [9.496, 2.854, 24.582], [2.492, 8.106, 24.579], [5.995, 0.046, 24.636], [2.496, 0.048, 24.638], [4.244, 0.367, 22.818], [7.744, 2.889, 22.626], [1.462, 3.098, 18.601], [9.284, 5.928, 18.762], [7.554, 2.948, 20.45], [0.816, 3.365, 20.437], [6.743, 8.69, 17.632], [3.346, 0.878, 18.382], [5.422, 10.2, 17.274], [0.745, 9.395, 24.208], [7.746, 9.394, 24.207], [9.496, 0.044, 24.638], [2.102, 8.889, 19.881], [0.748, 2.906, 14.832], [7.393, 1.586, 18.85], [0.862, 7.319, 20.441], [8.449, 4.068, 18.86], [7.746, 0.365, 22.82], [8.667, 3.704, 16.703], [3.31, 3.215, 17.971], [9.494, 8.103, 24.576], [4.268, 8.148, 20.292], [2.439, 4.042, 21.206], [7.747, 4.148, 24.206], [5.915, 7.212, 21.02], [9.494, 5.297, 24.636], [6.175, 1.511, 21.024], [0.746, 4.146, 24.213], [0.121, 7.502, 18.649], [5.994, 2.857, 24.578], [2.001, 1.28, 20.787], [0.746, 0.363, 22.818], [0.747, 5.612, 22.82], [2.494, 2.856, 24.583], [9.497, 6.731, 23.106], [4.237, 8.142, 22.624], [9.517, 2.139, 20.671], [4.244, 5.616, 22.819], [6.276, 4.395, 20.843], [9.036, 9.788, 20.316], [8.9, 3.838, 14.623], [6.941, 0.6, 13.87], [2.356, 6.647, 12.444], [2.23, 0.158, 19.548], [7.734, 7.253, 18.788], [3.959, 0.402, 16.335], [3.942, 6.172, 17.272], [4.628, 0.832, 14.899], [2.463, 6.739, 17.022], [8.596, 9.492, 13.284], [6.072, 7.515, 14.651], [5.017, 2.219, 17.199], [3.964, 4.541, 16.495], [5.541, 3.58, 14.323], [3.774, 5.145, 18.858], [2.981, 9.613, 16.126], [5.894, 3.181, 16.028], [2.791, 6.754, 20.963], [0.768, 0.184, 18.549], [8.427, 9.761, 17.524], [0.801, 1.718, 16.105], [7.223, 2.174, 15.838], [9.365, 7.016, 20.988], [4.851, 6.853, 15.618], [0.748, 8.616, 16.682]]}, "structure_after_r2SCAN": {"cell_angstrom": [10.5, 10.5, 30.0], "elements": "O O O O Si O O Si Si Si O O Si O O O O Si Si O O O O O Si Si O Si O O O O O Si Si Si O Si Si Si Si O O O O O O Si O O O O O O O O O O Si Si Si O O Si O O Si O O O Si O O O Hf O O Hf O O O Hf O O Hf O Hf Hf O O O O Hf Hf Hf O O O Hf Hf O O O O O O O Hf Hf Hf Hf O O Hf Hf O O O O Hf O O Hf Hf O Hf O Hf O O O Hf O O O O O O Hf O O O O O O Sr O V O V V O O O V O O O O O V O O O V O O O Sr", "tags": "0100101111100111011011101001101010000000011100100110101000010000011011102121121212222122211211122112222222111111122211111211211212121212222212111111111111111111111111111", "positions_angstrom": [[6.782, 2.084, 7.6], [9.217, 8.168, 10.859], [2.41, 1.189, 8.397], [6.141, 0.869, 5.36], [1.086, 6.117, 12.195], [6.708, 7.78, 6.628], [6.36, 9.097, 14.247], [10.431, 2.027, 11.049], [10.295, 4.971, 9.855], [6.672, 6.495, 11.916], [4.175, 4.65, 12.714], [4.824, 8.987, 5.481], [7.979, 6.825, 7.047], [5.451, 2.481, 12.012], [4.339, 5.927, 10.349], [0.878, 5.908, 10.6], [10.348, 5.186, 8.282], [2.394, 0.506, 9.866], [8.414, 7.136, 9.917], [9.706, 1.882, 8.002], [1.292, 1.203, 10.812], [7.847, 7.113, 12.93], [8.856, 5.605, 10.257], [5.014, 4.557, 7.797], [4.829, 2.074, 10.568], [10.426, 5.354, 6.666], [1.465, 5.712, 6.215], [10.795, 3.451, 13.693], [2.113, 9.44, 9.471], [2.702, 5.34, 8.492], [10.459, 3.435, 10.258], [10.083, 3.88, 6.11], [10.128, 2.359, 12.606], [9.359, 0.531, 8.837], [7.016, 2.098, 5.987], [4.957, 0.007, 6.088], [5.346, 5.989, 5.538], [6.513, 0.741, 8.457], [1.21, 9.049, 8.12], [5.143, 7.518, 6.148], [9.977, 2.309, 6.456], [6.881, 7.125, 10.444], [10.545, 7.157, 12.856], [7.581, 4.569, 16.704], [9.336, 6.486, 6.171], [7.905, 10.429, 8.476], [3.758, 0.86, 10.64], [2.366, 6.455, 7.365], [0.948, 1.643, 6.121], [10.86, 2.172, 17.0], [6.092, 1.317, 9.882], [7.331, 5.355, 7.236], [0.951, 4.662, 12.842], [8.602, 1.874, 5.647], [4.2, 3.396, 9.841], [1.222, 7.476, 7.911], [6.362, 3.542, 5.587], [3.753, 7.246, 7.011], [2.174, 0.802, 6.801], [4.017, 6.079, 11.964], [5.979, 4.816, 6.517], [10.334, 9.829, 8.396], [5.356, 10.391, 7.686], [4.13, 4.898, 9.113], [1.809, 9.721, 6.773], [5.246, 7.024, 12.483], [5.612, 3.89, 12.802], [3.577, 0.885, 5.981], [9.314, 1.035, 10.385], [6.657, 4.881, 11.99], [9.269, 8.101, 12.503], [8.545, 7.534, 8.366], [8.823, 5.699, 22.8], [1.35, 5.341, 19.999], [3.572, 6.818, 23.096], [5.436, 2.855, 19.604], [3.383, 1.945, 16.31], [10.574, 1.566, 23.098], [5.134, 10.239, 20.186], [8.821, 8.225, 22.608], [5.794, 7.57, 18.296], [5.322, 4.234, 24.196], [5.313, 2.977, 22.613], [7.072, 8.19, 24.559], [3.571, 1.569, 23.098], [10.522, 5.444, 16.909], [7.074, 6.816, 23.091], [5.321, 9.483, 24.194], [3.574, 5.384, 24.626], [7.399, 9.513, 19.553], [1.427, 0.224, 15.438], [1.819, 8.224, 22.61], [8.805, 8.385, 20.573], [10.238, 0.664, 18.851], [5.336, 4.545, 20.743], [7.075, 5.382, 24.62], [1.82, 2.975, 22.615], [8.204, 7.972, 15.802], [6.419, 1.011, 19.205], [7.073, 1.567, 23.096], [10.573, 2.939, 24.568], [3.569, 8.191, 24.566], [7.072, 0.131, 24.623], [3.573, 0.133, 24.624], [5.321, 0.452, 22.804], [8.821, 2.974, 22.612], [2.439, 3.172, 18.625], [10.322, 6.02, 18.76], [8.592, 3.041, 20.463], [1.857, 3.468, 20.463], [7.806, 8.83, 17.65], [4.332, 1.003, 18.317], [6.443, 10.317, 17.248], [1.822, 9.48, 24.195], [8.823, 9.479, 24.193], [10.573, 0.129, 24.624], [3.14, 8.985, 19.93], [1.53, 2.707, 14.436], [8.441, 1.728, 18.784], [1.933, 7.376, 20.436], [9.433, 4.178, 18.89], [8.823, 0.45, 22.806], [9.52, 3.757, 16.795], [4.261, 3.29, 17.969], [10.571, 8.188, 24.562], [5.338, 8.248, 20.282], [3.498, 4.12, 21.212], [8.824, 4.233, 24.193], [6.981, 7.297, 20.998], [10.571, 5.382, 24.622], [7.24, 1.585, 20.992], [1.823, 4.231, 24.199], [1.185, 7.556, 18.649], [7.071, 2.942, 24.564], [3.06, 1.359, 20.781], [1.823, 0.448, 22.805], [1.824, 5.697, 22.806], [3.571, 2.941, 24.57], [10.574, 6.816, 23.093], [5.314, 8.227, 22.61], [10.568, 2.218, 20.643], [5.321, 5.701, 22.805], [7.311, 4.469, 20.872], [10.054, 9.901, 20.302], [9.736, 3.938, 14.744], [7.692, 0.706, 13.877], [2.593, 6.706, 12.332], [3.271, 0.24, 19.549], [8.796, 7.372, 18.764], [4.932, 0.496, 16.38], [4.934, 6.229, 17.298], [5.499, 0.994, 14.916], [3.456, 6.799, 17.061], [9.129, 9.462, 13.219], [6.959, 7.676, 14.709], [5.967, 2.322, 17.178], [4.906, 4.59, 16.468], [6.238, 3.626, 14.231], [4.777, 5.204, 18.84], [3.979, 9.693, 16.18], [6.727, 3.323, 15.96], [3.887, 6.815, 20.926], [1.795, 0.242, 18.576], [9.479, 9.878, 17.531], [1.71, 1.742, 15.9], [8.053, 2.303, 15.754], [10.426, 7.118, 20.97], [5.82, 6.84, 15.62], [1.786, 8.671, 16.703]]}, "run_times": ["melt and quench of 2 cells with the learned potential PET-MAD, 64 runs (169 atoms): 2,301 to 7,429 s each on 4 vCPUs (AMD EPYC, Intel Xeon).", "r²SCAN relaxation, 128 runs (169 atoms): 111 to 795 s each on 16 vCPUs (AMD EPYC, Intel Xeon).", "HSE06 single point, 4 runs (169 atoms): 723 to 1,147 s each on 16 vCPUs (AMD EPYC, Intel Xeon)."]}